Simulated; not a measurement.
{"formula": "LaAuZn2Ga", "space_group": "Imm2", "property": "Mössbauer parameters", "of": {"nucleus": "197Au"}, "method": {"name": "r²SCAN", "program": "dft", "known_error": "Those of linear gold(I) were 11 to 38% too small, and those of square-planar gold(III) up to 1.9 mm/s off, most of all where the measured one is near zero."}, "notes": ["Spin–orbit coupling is left out, which can move the gradients at and beside Au. In our tests it moved some heavy elements' by next to nothing, and Bi's in Bi₂Se₃ by over half.", "The line was fitted to shifts from −1.47 to +2.45 mm/s, so one outside that range may be further off."], "structure": {"cell": {"a": 4.424, "b": 4.405, "c": 10.317}, "sites": [["La", "2a", 0, 0, 0], ["Au", "2b", 0, 0.5, 0.2475], ["Zn", "2a", 0, 0, 0.3794], ["Zn", "2b", 0, 0.5, 0.7501], ["Ga", "2a", 0, 0, 0.6173]], "relaxed_in": "r²SCAN", "starting_structure": "a calculated one from the Alexandria database"}, "values": {"sites": {"Au": {"isomer_shift_mm_per_s": null, "quadrupole_splitting_mm_per_s": 0.73, "Vzz_1e21_V_per_m2": 6.87, "asymmetry": 0.15, "Vzz_axis": "along b"}}}, "ground_state": {"method": "r²SCAN", "program": "dft", "energy_above_hull_meV_per_atom": 38, "magnetic_order": "none"}, "notes_on_the_results": {"notes": ["The parameters are for atoms at rest. Velocities are for the γ ray of 77.3 keV. The splitting has the sign of eQVzz, for the ground level's tabulated quadrupole moment Q of +547 mb (Stone, IAEA, INDC(NDS)-0833, 2021).", "At Au the isomer shift comes out as +3.74 mm/s.", "By Löwdin's projections in the DFT code, Au's d orbitals hold 9.65 electrons, and dxy + dx²−y² − (dxz + dyz)/2 − dz² is −0.04, with z along the axis of Vzz. These counts move charge from anions to cations, so they compare only between sites with like neighbours, and to about 0.03 electron. A positive imbalance makes Vzz more positive, but uneven p orbitals, which aren't counted, often outweigh it.", "The isomer shift is against a source in Pt, from the density at the nucleus by a straight line that is fitted to the measured shifts of 12 sites. It misses those by nearly a fifth of their range, so the shift isn't given as a value."]}, "run_times": {"this_property": ["r²SCAN single point with electric field gradients (5 atoms, 3,840 k-points): 83 s on 4 vCPUs (Intel Xeon).", "r²SCAN single point with electric field gradients on a coarser k-mesh as a check (5 atoms, 2,000 k-points): 53 s on 4 vCPUs (Intel Xeon).", "r²SCAN single point (5 atoms, 864 k-points): 38 s on 4 vCPUs (AMD EPYC).", "Together these used 12 vCPU-minutes."]}}